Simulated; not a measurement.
{"formula": "Ca2InF7", "space_group": "P2_1/c", "property": "spin–orbit splittings at the band edges", "method": {"name": "r²SCAN with spin–orbit coupling", "program": "dft", "known_error": "In our tests on 11 semiconductors with no atom heavier than tellurium, r²SCAN's split-off energies were typically 5% under the measured ones (in Carrier and Wei, arXiv:cond-mat/0403409), while its gaps are usually too narrow, and its spin splittings have had only one test against measurement (Sakano et al., arXiv:1205.3005)."}, "notes": ["The bands, and so the gap, were made self-consistent with spin–orbit coupling, with no atom moved.", "The crystal has an inversion, which with time reversal keeps every level twofold, so no band's spins are split.", "Coordinates of k are in the reciprocal axes of the conventional cell.", "The remaining notes are on the crystal's structure and ground state.", "The gap of a halide in r²SCAN is typically 25 to 35% too narrow, by our tests."], "structure": {"cell": {"a": 5.29, "b": 11.753, "c": 7.967, "beta": 90.66}, "sites": [["Ca", "4e", 0.2295, 0.0625, 0.3252], ["Ca", "4e", 0.2292, 0.722, 0.4439], ["In", "4e", 0.2803, 0.1258, 0.7882], ["F", "4e", 0.0017, 0.2419, 0.3096], ["F", "4e", 0.0057, 0.1036, 0.5821], ["F", "4e", 0.1846, 0.5453, 0.2936], ["F", "4e", 0.2085, 0.1461, 0.0443], ["F", "4e", 0.3504, 0.5729, 0.6246], ["F", "4e", 0.5, 0.2224, 0.2952], ["F", "4e", 0.4977, 0.1028, 0.5686]], "relaxed_in": "r²SCAN", "starting_structure": "a guess, made by putting other elements into another crystal's structure, and relaxing or resizing it with learned potentials"}, "values": {"r²SCAN_gap_without_the_coupling_eV": 6.14, "r²SCAN_gap_with_the_coupling_eV": 6.14, "valence_top_at": "near k = (0.25, 0, 0.17)", "conduction_bottom_at": "Γ", "valence_spin_splitting_meV": 0, "valence_spin_splitting_coefficient_α_eV_Å": 0, "conduction_spin_splitting_meV": 0, "conduction_spin_splitting_coefficient_α_eV_Å": 0}, "ground_state": {"method": "r²SCAN", "program": "dft", "energy_above_hull_meV_per_atom": 3, "magnetic_order": "none"}, "notes_on_the_results": {"notes": ["Without the coupling, neither edge is a threefold level that lies clear of the other bands, so no split-off energy is given."]}, "run_times": {"this_property": ["r²SCAN+SOC single point with band energies (40 atoms, 24 k-points, with a search for the band edges over many further k-points): 46 s on 16 vCPUs (AMD EPYC)."]}}